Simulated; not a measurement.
{"formula": "MoRh6Ga", "space_group": "P4/mmm", "property": "electric field gradients and quadrupole couplings", "method": {"name": "r²SCAN", "program": "dft", "known_error": "In our tests on 74 crystals, 83 quadrupole couplings of various elements lay typically 10% from the measured ones, and within 25% four times in five, though small ones can be far off."}, "notes": ["The gradients are for atoms at rest. Vzz is the tensor's principal value of largest size. A coupling is the size of eQVzz/h, for the isotope's tabulated quadrupole moment Q (Stone, IAEA, INDC(NDS)-0833, 2021). A site's number counts its element's sites in the structure's order."], "caution": "Some of these results are doubtful; see the notes after them.", "values": {"sites": {"Mo": {"Vzz_1e21_V_per_m2": 0.78, "asymmetry": 0.0, "isotope": "95Mo", "quadrupole_coupling_size_MHz": 0.412, "highest_NQR_line_MHz": 0.124}, "Rh1": {"Vzz_1e21_V_per_m2": -3.84, "asymmetry": 0.0}, "Rh2": {"Vzz_1e21_V_per_m2": -2.8, "asymmetry": 0.0}, "Rh3": {"Vzz_1e21_V_per_m2": -3.63, "asymmetry": 0.31}, "Ga": {"Vzz_1e21_V_per_m2": 1.05, "asymmetry": 0.0, "Vzz_axis": "along c", "isotope": "69Ga", "quadrupole_coupling_size_MHz": 4.34, "highest_NQR_line_MHz": 2.17}}}, "structure": {"cell": {"a": 3.822, "c": 7.618}, "sites": [["Mo", "1a", 0, 0, 0], ["Rh", "1c", 0.5, 0.5, 0], ["Rh", "1d", 0.5, 0.5, 0.5], ["Rh", "4i", 0, 0.5, 0.2461], ["Ga", "1b", 0, 0, 0.5]], "relaxed_in": "r²SCAN", "starting_structure": "a calculated one from the Alexandria database"}, "ground_state": {"method": "r²SCAN", "program": "dft", "energy_above_hull_meV_per_atom": 6, "magnetic_order": "none"}, "notes_on_the_results": {"notes": ["By Löwdin's projections, Ga's p orbital along the axis of Vzz holds 0.78 electrons, and the two across it 0.76 each on average. These counts move charge from anions to cations, so they compare only between sites with like neighbours, and to about 0.03 electron. In our tests an imbalance of under 0.2 electron followed the gradient poorly.", "At Mo, Rh1, Rh2 and Rh3, a coarser mesh of k-points may change the gradient by up to a quarter, or by 0.04 × 10²¹ V/m² where it is small.", "The remaining notes are on the crystal's structure and ground state.", "The crystal lies 6 meV per atom above another structure of this formula, one built by analogy with a form of ScMoRh₆, in space group P4/mmm too but with its atoms arranged differently."]}, "run_times": {"this_property": ["r²SCAN single point with electric field gradients (8 atoms, 3,584 k-points): 18 s on 16 vCPUs (AMD EPYC).", "r²SCAN single point with electric field gradients (8 atoms, 1,690 k-points): 39 s on 4 vCPUs (Intel Xeon).", "r²SCAN single point (8 atoms, 810 k-points): 27 s on 4 vCPUs (Intel Xeon).", "Together these used 9.2 vCPU-minutes."]}}